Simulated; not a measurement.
{"formula": "CsBa2NpI8", "space_group": "P2/m", "property": "Mössbauer parameters", "of": {"nucleus": "237Np"}, "method": {"name": "r²SCAN", "program": "dft", "known_error": "In our tests its isomer shifts missed 6 measured ones by 6 mm/s on average, of a range of 92."}, "notes": ["The parameters are for atoms at rest. They are calculated with harder PAW data than usual. Velocities are for the γ ray of 59.54 keV. They are calculated without the U, on the structure and in the magnetic order that r²SCAN+U gave. The coupling is eQVzz, for the ground level's tabulated quadrupole moment Q of +3886 mb (Stone, IAEA, INDC(NDS)-0833, 2021).", "The isomer shift is against NpAl₂, from the density at the nucleus by a straight line that is fitted to the measured shifts of 6 sites. So few sites, of which only one is in a metal, make the known error itself unsure. The one of Np(VI) was missed by 16 mm/s when it was left out of the fit. We haven't compared this nucleus's calculated couplings with measured ones.", "Spin–orbit coupling is left out, which can move the gradients at and beside Np and I. In our tests it moved some heavy elements' by next to nothing, and Bi's in Bi₂Se₃ by over half.", "The gradients are those of the magnetic state, whose order, uneven filling of the orbitals or slight distortion can give a site a gradient or an asymmetry that the structure's symmetry forbids.", "The remaining notes are on the crystal's structure and ground state.", "The ground state's moments on neptunium are the spins alone, without the orbital moments that spin–orbit coupling brings. The real moments on neptunium, and their order, may be quite different, or they may vanish.", "With spin–orbit coupling a gap in r²SCAN+U is usually too narrow, so it needn't be nearer the real one than the gap without.", "r²SCAN+U can choose the wrong magnetic order, or give one to a crystal that really has none."], "caution": "The crystal's structure or ground state is in some doubt; see the notes after the results.", "structure": {"cell": {"a": 7.797, "b": 10.639, "c": 7.855, "beta": 90.3}, "sites": [["Cs", "1a", 0, 0, 0], ["Ba", "2l", 0.5, 0.2516, 0.5], ["Np", "1b", 0, 0.5, 0], ["I", "2m", 0.2519, 0, 0.3993], ["I", "2n", 0.238, 0.5, 0.3338], ["I", "4o", 0.2444, 0.2937, 0.8567]], "relaxed_in": "r²SCAN+U (U = 1 eV on Np)", "starting_structure": "a calculated one from the Alexandria database"}, "values": {"sites": {"Np": {"isomer_shift_mm_per_s": 29, "quadrupole_coupling_mm_per_s": null}}}, "ground_state": {"method": "r²SCAN+U", "program": "dft", "energy_above_hull_meV_per_atom": 73, "magnetic_order": "ferromagnetic", "kind_of_order_is_decided_in_this_method": false}, "notes_on_the_results": {"notes": ["At Np the calculation gives a quadrupole coupling eQVzz of +24.66 mm/s, from Vzz = +12.6 at 80° to its shortest bond (to I) and η = 0.84, with Vzz in 10²¹ V/m².", "No quadrupole coupling is given as a value, since the f shell may be partly filled, and this calculation can't be relied on for which of its orbitals are filled.", "No hyperfine field is given, since at Np it usually comes mostly from the 5f electrons' orbital moment, which needs spin–orbit coupling.", "The remaining notes are on the crystal's structure and ground state.", "The magnetic order is undecided, since the lowest states are too close to rank with confidence. The spins lie 7.8 Å or more apart and hardly couple, so they would be paramagnetic at all but the lowest temperatures.", "The electrons with a U may settle in several states, and this is the lowest that a search found in this cell."]}, "run_times": {"this_property": ["r²SCAN single point (12 atoms, 16 k-points, spin-polarised): 84 s on 4 vCPUs (AMD EPYC).", "r²SCAN single point (12 atoms, 72 k-points, spin-polarised): 6.2 min on 16 vCPUs (Intel Xeon).", "r²SCAN single point with electric field gradients (12 atoms, 72 k-points, spin-polarised, 800 eV cutoff): 3.6 min on 16 vCPUs (Intel Xeon).", "Together these used 2.7 vCPU-hours."]}}